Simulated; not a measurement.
{"formula": "Ba2TiGe2O8", "space_group": "Cmm2", "property": "formation and cohesive energy", "units": {"formation energy": "eV per atom", "cohesive energy": "eV per atom"}, "notes": ["The measured volume is a single paper's, mostly at room temperature, and other papers' can differ from it by 1 or 2%.", "These energies are for 0 K, without zero-point motion, and without spin–orbit coupling unless their method names it.", "The starting structure is a measured one from the Crystallography Open Database, with 26 atoms in the primitive cell.", "A method without structure_from relaxed the crystal itself. Its time sums all of its runs on this crystal, with any search of magnetic orders. A method with structure_from starts from that ground state, whose runs its time leaves out, and so does one with relaxed_again_from, which then relaxes the crystal by its own method. Runs on elements and free atoms, which many crystals share, are mostly left out too. Machines differ, so like runs' times can differ severalfold. K-points are counted before symmetry."], "calculated": {"the local density approximation": [{"method": "LDA", "program": "dft", "notes": ["Its PAW files were made for PBE, and in tests two programs' LDA formation energies typically differed by 0.01 eV per atom, and by 0.02 in oxides."], "values": {"formation energy": -2.764}, "volume_above_measured_percent": -3.5, "vCPU_hours": 0.31, "longest_run": "LDA single point (26 atoms, 24 k-points, spin-polarised): 70 s on 4 vCPUs (Intel Xeon)"}], "GGAs": [{"method": "BLYP", "program": "dft", "values": {"formation energy": -2.551}, "volume_above_measured_percent": 8.9, "vCPU_hours": 0.57, "longest_run": "BLYP relaxation (26 atoms, 24 k-points, 8 steps): 76 s on 4 vCPUs (Intel Xeon)"}, {"method": "PBE", "program": "dft", "values": {"formation energy": -2.465}, "volume_above_measured_percent": 5.1, "vCPU_hours": 0.46, "longest_run": "PBE relaxation (26 atoms, 24 k-points, 8 steps): 67 s on 4 vCPUs (Intel Xeon)"}, {"method": "PBEsol", "program": "dft", "values": {"formation energy": -2.53}, "volume_above_measured_percent": 0.4, "vCPU_hours": 0.34, "longest_run": "PBEsol single point (26 atoms, 24 k-points, spin-polarised): 72 s on 4 vCPUs (Intel Xeon)"}, {"method": "revPBE", "program": "dft", "values": {"formation energy": -2.337}, "volume_above_measured_percent": 8.4, "vCPU_hours": 0.44, "longest_run": "revPBE relaxation (26 atoms, 24 k-points, 9 steps): 55 s on 4 vCPUs (Intel Xeon)"}, {"method": "RPBE", "program": "dft", "values": {"formation energy": -2.333}, "volume_above_measured_percent": 9.5, "vCPU_hours": 0.39, "longest_run": "RPBE relaxation (26 atoms, 24 k-points, 9 steps): 55 s on 4 vCPUs (Intel Xeon)"}], "GGAs with dispersion forces": [{"method": "PBE+D3", "program": "dft", "values": {"formation energy": -2.517}, "volume_above_measured_percent": 2.5, "vCPU_hours": 0.34, "longest_run": "PBE+D3 single point (26 atoms, 24 k-points, spin-polarised): 71 s on 4 vCPUs (Intel Xeon)"}, {"method": "revPBE+D3", "program": "dft", "values": {"formation energy": -2.434}, "volume_above_measured_percent": 3.3, "vCPU_hours": 0.46, "longest_run": "revPBE+D3 relaxation (26 atoms, 24 k-points, 8 steps): 77 s on 4 vCPUs (Intel Xeon)"}], "meta-GGAs": [{"method": "r²SCAN", "program": "dft", "values": {"formation energy": -2.696, "cohesive energy": 5.71}, "volume_above_measured_percent": 1.4, "vCPU_hours": 0.52, "longest_run": "r²SCAN single point (26 atoms, 24 k-points, spin-polarised): 42 s on 4 vCPUs (Intel Xeon)", "notes_on_the_results": {"notes": ["Its formation energy is from bcc Ba (space group Im-3m), ω-Ti (space group P6/mmm, lower in r²SCAN than its usual form), Ge (space group Fd-3m) and O₂ molecules."]}}, {"method": "r²SCAN+D3", "program": "dft", "values": {"formation energy": -2.723}, "volume_above_measured_percent": 0.2, "vCPU_hours": 0.55, "longest_run": "r²SCAN+D3 single point (26 atoms, 24 k-points, spin-polarised): 71 s on 4 vCPUs (Intel Xeon)"}, {"method": "r²SCAN+D4", "program": "dft", "values": {"formation energy": -2.734}, "volume_above_measured_percent": 0.5, "vCPU_hours": 0.46, "longest_run": "r²SCAN+D4 single point (26 atoms, 24 k-points, spin-polarised): 72 s on 4 vCPUs (Intel Xeon)"}, {"method": "r²SCAN+rVV10", "program": "dft", "values": {"formation energy": -2.743, "cohesive energy": 5.84}, "volume_above_measured_percent": -0.2, "vCPU_hours": 0.61, "longest_run": "r²SCAN+rVV10 single point (26 atoms, 24 k-points, spin-polarised): 39 s on 4 vCPUs (Intel Xeon)", "notes_on_the_results": {"notes": ["Its formation energy is from bcc Ba (space group Im-3m), ω-Ti (space group P6/mmm, lower in r²SCAN+rVV10 than its usual form), Ge (space group Fd-3m) and O₂ molecules."]}}], "hybrid functionals": [{"method": "B3LYP", "program": "dft", "values": {}, "volume_above_measured_percent": 5.3, "vCPU_hours": 1.6, "longest_run": "B3LYP relaxation (26 atoms, 8 k-points, 7 steps): 1.9 min on 16 vCPUs (Intel Xeon)"}, {"method": "HSE06", "program": "dft", "values": {"formation energy": -2.569}, "volume_above_measured_percent": 2.1, "vCPU_hours": 1.2, "longest_run": "HSE06 single point with band energies (26 atoms, 16 k-points, bands at 5 k-points): 66 s on 16 vCPUs (Intel Xeon)", "notes_on_the_results": {"notes": ["Its formation energy is from bcc Ba (space group Im-3m), ω-Ti (space group P6/mmm, ferrimagnetic in the lowest state that our search found in HSE06, unlike the real metal; HSE06 puts this form 38 meV per atom lower than hcp Ti), Ge (space group Fd-3m) and O₂ molecules."]}}, {"method": "HSE06+D3", "program": "dft", "values": {"formation energy": -2.626}, "volume_above_measured_percent": -1.1, "vCPU_hours": 1.1, "longest_run": "HSE06 single point with band energies (26 atoms, 16 k-points, bands at 4 k-points): 59 s on 16 vCPUs (Intel Xeon)", "notes_on_the_results": {"notes": ["Its formation energy is from bcc Ba (space group Im-3m), ω-Ti (space group P6/mmm, ferrimagnetic in the lowest state that our search found in HSE06+D3, unlike the real metal; HSE06+D3 puts this form 37 meV per atom lower than hcp Ti), Ge (space group Fd-3m) and O₂ molecules."]}}, {"method": "HSEsol", "program": "dft", "values": {"formation energy": -2.636}, "volume_above_measured_percent": -1.1, "vCPU_hours": 3.0, "longest_run": "HSEsol relaxation (26 atoms, 8 k-points, 8 steps): 5.9 min on 16 vCPUs (Intel Xeon)", "notes_on_the_results": {"notes": ["Its formation energy is from bcc Ba (space group Im-3m), ω-Ti (space group P6/mmm, ferrimagnetic in the lowest state that our search found in HSEsol, unlike the real metal; HSEsol puts this form 27 meV per atom lower than hcp Ti), Ge (space group Fd-3m) and O₂ molecules."]}}, {"method": "PBE0", "program": "dft", "values": {}, "volume_above_measured_percent": 2.0, "vCPU_hours": 1.3, "longest_run": "PBE0 single point with band energies (26 atoms, 16 k-points, bands at 5 k-points): 75 s on 16 vCPUs (Intel Xeon)"}, {"method": "r²SCAN0", "program": "dft", "values": {}, "volume_above_measured_percent": 0.0, "vCPU_hours": 1.3, "longest_run": "r²SCAN0 relaxation (26 atoms, 8 k-points, 6 steps): 95 s on 16 vCPUs (Intel Xeon)"}, {"method": "r²SCANh", "program": "dft", "values": {}, "volume_above_measured_percent": 0.9, "vCPU_hours": 1.1, "longest_run": "r²SCANh relaxation (26 atoms, 8 k-points, 5 steps): 59 s on 16 vCPUs (Intel Xeon)"}]}, "notes_on_the_results": {"notes_on_several_methods": [{"methods": "all", "note": "Its relaxed structure has space group P4bm."}]}}